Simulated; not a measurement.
{"series": "added I (3/4 for each (1×1) cell), on bare close-packed faces of the class: metal", "what_changes": "the material, and with it the slab's cell and thickness", "about": "These values are gathered from the members' own records, and the series may have further members that aren't given here. A pair of members is compared in the methods that have both. The methods disagree on it if two put it in opposite orders, each by more than any stated margin, and it's otherwise too close to tell if one is within that margin. Signs are counted likewise. A percentage is null where the mean size is within the margin. Agreement between methods doesn't show that they're right.", "quantities": [{"quantity": "the mean energy of 1/2 I₂(g) → I(surface), in eV", "methods_and_checks": ["r²SCAN+rVV10, on the lowest structures that a search on learned potentials and DFT's relaxations found. A mean or a change counts from the starting surface. RPBE and rev-vdW-DF2 are single points on the r²SCAN+rVV10 structures and lattice, and of those only rev-vdW-DF2 has dispersion. The cell keeps the untreated lattice, so a modified layer can be strained. Energies have no zero-point, thermal or spin–orbit terms, and none is a barrier. Against measurements, r²SCAN+rVV10 overbound atoms on metals by a mean 12% of their bonds (28% for halogens), where RPBE erred by 5%, and its shifts of levels were off by 38%. Both missed our marks."], "members": [{"member": "bare Ag(111), at 10.4 per nm²", "note": "Back bonds broken in the cell: 33. Added atoms that lie beneath a neighbour: 4. Atoms other than H, N, O, S and halogens that lie over 1.2 Å from the starting places that they best match: 5 Ag (up to 6.2 Å; 5 lifted by over 1.5 Å, and at most 4.9). New bonds among the surface's own atoms: 6 Ag–Ag.", "r²SCAN+rVV10": -1.21, "RPBE": -0.6, "rev-vdW-DF2": -1.0}, {"member": "bare Al(111), at 10.9 per nm²", "note": "Back bonds broken in the cell: 23. Added atoms that lie beneath a neighbour: 1. Atoms other than H, N, O, S and halogens that lie over 1.2 Å from the starting places that they best match: 3 Al (up to 6.6 Å; 3 lifted by over 1.5 Å, and at most 6.3). New bonds among the surface's own atoms: 2 Al–Al. Its own record lists a doubt.", "r²SCAN+rVV10": -1.35, "RPBE": -0.88, "rev-vdW-DF2": -1.3}, {"member": "bare Cu(111), at 13.7 per nm²", "note": "Back bonds broken in the cell: 23. Added atoms that lie beneath a neighbour: 2. Atoms other than H, N, O, S and halogens that lie over 1.2 Å from the starting places that they best match: 3 Cu (up to 6.4 Å; 3 lifted by over 1.5 Å, and at most 5.6). Its own record lists a doubt.", "r²SCAN+rVV10": -1.11, "RPBE": -0.5, "rev-vdW-DF2": -0.95}, {"member": "bare Ir(111), at 11.8 per nm²", "note": "Back bonds broken in the cell: 9. Added atoms that lie beneath a neighbour: 3. Atoms other than H, N, O, S and halogens that lie over 1.2 Å from the starting places that they best match: 1 Ir (up to 5.3 Å; 1 lifted by over 1.5 Å, and at most 4.0). Of the added I, two lie only 3.24 Å apart, against 2.67 in I₂(g). That is beyond our limit for a bond, and they may be partly bonded or only crowded.", "r²SCAN+rVV10": -1.08, "RPBE": -0.34, "rev-vdW-DF2": -0.92}, {"member": "bare Pd(111), at 11.4 per nm²", "note": "Back bonds broken in the cell: 16. Added atoms that lie beneath a neighbour: 4. Atoms other than H, N, O, S and halogens that lie over 1.2 Å from the starting places that they best match: 2 Pd (up to 5.1 Å; 2 lifted by over 1.5 Å, and at most 3.9). Its own record lists a doubt.", "r²SCAN+rVV10": -1.26, "RPBE": -0.51, "rev-vdW-DF2": -1.12}, {"member": "bare Pt(111), at 11.2 per nm²", "note": "Back bonds broken in the cell: 9. Added atoms that lie beneath a neighbour: 3. Atoms other than H, N, O, S and halogens that lie over 1.2 Å from the starting places that they best match: 1 Pt (up to 6.0 Å; 1 lifted by over 1.5 Å, and at most 4.2). Of the added I, two lie only 3.33 Å apart, against 2.67 in I₂(g). That is beyond our limit for a bond, and they may be partly bonded or only crowded. Its own record lists a doubt.", "r²SCAN+rVV10": -1.09, "RPBE": -0.4, "rev-vdW-DF2": -0.95}, {"member": "bare Rh(111), at 12.1 per nm²", "note": "Back bonds broken in the cell: 9. Added atoms that lie beneath a neighbour: 3. Atoms other than H, N, O, S and halogens that lie over 1.2 Å from the starting places that they best match: 1 Rh (up to 3.7 Å; 1 lifted by over 1.5 Å, and at most 3.6). Of the added I, 2 pairs lie only 3.28 Å apart, against 2.67 in I₂(g). That is beyond our limit for a bond, and they may be partly bonded or only crowded. Its own record lists a doubt.", "r²SCAN+rVV10": -1.28, "RPBE": -0.5, "rev-vdW-DF2": -1.12}, {"member": "bare Ru(0001), at 11.9 per nm²", "note": "Back bonds broken in the cell: 9. Added atoms that lie beneath a neighbour: 3. Atoms other than H, N, O, S and halogens that lie over 1.2 Å from the starting places that they best match: 1 Ru (up to 3.9 Å; 1 lifted by over 1.5 Å, and at most 3.8). Of the added I, 2 pairs lie only 3.33 Å apart, against 2.67 in I₂(g). That is beyond our limit for a bond, and they may be partly bonded or only crowded.", "r²SCAN+rVV10": -1.32, "RPBE": -0.56, "rev-vdW-DF2": -1.15}], "agreement": {"margin": 0.03, "all methods": {"on_each_member's_sign": {"agree": 8, "disagree": 0}, "on_each_pair's_order": {"agree": 16, "disagree": 3, "too_close_to_tell": 9}}, "RPBE against r²SCAN+rVV10": {"on_each_member's_sign": {"agree": 8, "disagree": 0}, "on_each_pair's_order": {"agree": 18, "disagree": 3, "too_close_to_tell": 7}, "mean_difference": 0.676, "mean_absolute_difference_as_percent_of_the_mean_size": 55.8, "mean_absolute_difference_in_changes_between_members_as_percent_of_their_mean_size": 94.2}, "rev-vdW-DF2 against r²SCAN+rVV10": {"on_each_member's_sign": {"agree": 8, "disagree": 0}, "on_each_pair's_order": {"agree": 21, "disagree": 0, "too_close_to_tell": 7}, "mean_difference": 0.149, "mean_absolute_difference_as_percent_of_the_mean_size": 12.3, "mean_absolute_difference_in_changes_between_members_as_percent_of_their_mean_size": 36.9}}}, {"quantity": "the change of the work function, in eV", "methods_and_checks": ["r²SCAN+rVV10, on the lowest structures that a search on learned potentials and DFT's relaxations found. A mean or a change counts from the starting surface. RPBE and rev-vdW-DF2 are single points on the r²SCAN+rVV10 structures and lattice, and of those only rev-vdW-DF2 has dispersion. The cell keeps the untreated lattice, so a modified layer can be strained. Energies have no zero-point, thermal or spin–orbit terms, and none is a barrier. Against measurements, r²SCAN+rVV10 overbound atoms on metals by a mean 12% of their bonds (28% for halogens), where RPBE erred by 5%, and its shifts of levels were off by 38%. Both missed our marks. A rebuilt layer's shift of levels depends on the structure that its search ended in, which all the methods share. In 76 such layers a second search moved it by a mean 22% (0.24 eV) in r²SCAN+rVV10, and by up to 2 eV, with a change of sign. It moved 78 plain overlayers' shifts by a mean 4%, and seven of those by 0.05 to 0.5 eV."], "members": [{"member": "bare Ag(111), at 10.4 per nm²", "r²SCAN+rVV10": 1.0, "RPBE": 0.96, "rev-vdW-DF2": 0.75}, {"member": "bare Al(111), at 10.9 per nm²", "note": "Its own record lists a doubt.", "r²SCAN+rVV10": 0.88, "RPBE": 0.88, "rev-vdW-DF2": 0.89}, {"member": "bare Cu(111), at 13.7 per nm²", "note": "Its own record lists a doubt.", "r²SCAN+rVV10": 0.92, "RPBE": 0.91, "rev-vdW-DF2": 0.79}, {"member": "bare Ir(111), at 11.8 per nm²", "r²SCAN+rVV10": 0.68, "RPBE": 0.61, "rev-vdW-DF2": 0.41}, {"member": "bare Pd(111), at 11.4 per nm²", "note": "Its own record lists a doubt.", "r²SCAN+rVV10": 0.06, "RPBE": 0.01, "rev-vdW-DF2": -0.2}, {"member": "bare Pt(111), at 11.2 per nm²", "note": "Its own record lists a doubt.", "r²SCAN+rVV10": 0.39, "RPBE": 0.38, "rev-vdW-DF2": 0.16}, {"member": "bare Rh(111), at 12.1 per nm²", "note": "Its own record lists a doubt.", "r²SCAN+rVV10": 0.86, "RPBE": 0.78, "rev-vdW-DF2": 0.55}, {"member": "bare Ru(0001), at 11.9 per nm²", "r²SCAN+rVV10": 1.03, "RPBE": 0.97, "rev-vdW-DF2": 0.76}], "agreement": {"margin": 0.03, "all methods": {"on_each_member's_sign": {"agree": 7, "disagree": 1}, "on_each_pair's_order": {"agree": 21, "disagree": 4, "too_close_to_tell": 3}}, "RPBE against r²SCAN+rVV10": {"on_each_member's_sign": {"agree": 7, "disagree": 0, "too_close_to_tell": 1}, "on_each_pair's_order": {"agree": 25, "disagree": 0, "too_close_to_tell": 3}, "mean_difference": -0.04, "mean_absolute_difference_as_percent_of_the_mean_size": 5.5, "mean_absolute_difference_in_changes_between_members_as_percent_of_their_mean_size": 9.6}, "rev-vdW-DF2 against r²SCAN+rVV10": {"on_each_member's_sign": {"agree": 7, "disagree": 1}, "on_each_pair's_order": {"agree": 21, "disagree": 4, "too_close_to_tell": 3}, "mean_difference": -0.214, "mean_absolute_difference_as_percent_of_the_mean_size": 29.7, "mean_absolute_difference_in_changes_between_members_as_percent_of_their_mean_size": 29.0}}}]}